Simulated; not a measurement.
{"formula": "TaNiIrGa", "space_group": "I-4m2", "property": "magnetocrystalline anisotropy and orbital moments", "method": {"name": "r²SCAN with spin–orbit coupling, in the projected form, by second variation, summed by tetrahedra", "program": "dft", "known_error": "On 20 ferromagnetic metals in our tests, given their measured structures and orders, it had the measured easy direction for 16 and the anisotropy constant within a factor of two for 10, but another order can reverse its sign. r²SCAN has no unique form for spins that can tilt. On 60 random magnets with small cells, in the DFT code but with smearing, older PAW data and coarser k-meshes, the spin–orbit part in its multicollinear form, which we trust less, differed from the projected form's by a median of 21%, and had the other sign for 6. In the projected form, second variation came within 10% of self-consistent runs for 56 of the 58 of those that had both."}, "notes": ["With so heavy an element, second variation can be a third off a self-consistent result.", "The anisotropy is for 0 K, and includes the dipolar energy. We haven't tested the orbital moments against measurements.", "The remaining notes are on the crystal's structure and ground state.", "r²SCAN can give a metal moments that are too large, or that the real one lacks, and can choose the wrong order."], "caution": "Some of these results are doubtful; see the notes after them.", "values": {"anisotropy_constant_MJ_per_m3": 0.086, "anisotropy_energy_meV_per_magnetic_atom": 0.031, "easy_axis": "c", "direction_is_clear_of_the_k_point_error": false, "spin_magnetisation_T": 0.21, "orbital_moments_μB": {"spins along c": {"Ta": 0.001, "Ni": 0.048, "Ir": 0.038}, "spins along a": {"Ta": -0.014, "Ni": 0.036, "Ir": 0.008}}}, "structure": {"cell": {"a": 4.017, "c": 7.048}, "sites": [["Ta", "2a", 0, 0, 0], ["Ni", "2c", 0, 0.5, 0.25], ["Ir", "2d", 0, 0.5, 0.75], ["Ga", "2b", 0, 0, 0.5]], "relaxed_in": "r²SCAN", "starting_structure": "a calculated one from the Alexandria database"}, "ground_state": {"method": "r²SCAN", "program": "dft", "energy_above_hull_meV_per_atom": 34, "magnetic_order": "ferromagnetic"}, "notes_on_the_results": {"notes": ["Spin–orbit coupling is added to the collinear state by second variation. In r²SCAN the spin moments within atomic spheres are Ta 0.13, Ni 0.66, Ir 0.16, Ga 0.03 μB.", "The easy axis comes out as c. Spins at right angles to it, along a, cost 0.0306 meV per magnetic atom more, so K = 0.086 MJ/m³, to within about 0.108 from the k-points and how they are summed. K is too near its error, so which direction is easier isn't settled.", "In meV per magnetic atom, the energy along a less that along c is made of +0.108 from spin–orbit coupling in second variation with smearing, −0.077 from removing the smearing and +0.000 from the dipolar fields between the atoms (without a sample's shape). Half the change in each element's spin–orbit energy is Ta +0.277, Ni −0.115, Ir −0.008, Ga −0.010. That splits what two elements cause together equally between them, and would add up to the first part if second order were exact. The shares leave out what removing the smearing adds, so they are at best a rough guide to which element causes the anisotropy.", "Orbital moments are means over a site's atoms, projected on orthogonalised (Löwdin) atomic orbitals, in second variation, and positive where parallel to the atom's spin.", "The anisotropy field 2|K|/M would be 1.05 T and the hardness 1.59, but no field, magnetic hardness or energy product is given as a value, since K's sign isn't settled.", "The dipolar part is summed over the spin density of the run without spin–orbit coupling. It leaves out each atom's field on itself, taking an atom to be all the points that lie nearest to it.", "In its projected form, r²SCAN sees the spin density only along the direction that is being tested, so a tilt of the spins away from that direction has no exchange field.", "The finest k-mesh has 19,683 points. The directions' energies are summed on it by tetrahedra, which have no smearing but converge more slowly with the k-mesh. The density, the spin and orbital moments and the elements' shares have a Gaussian smearing of 0.1 eV. The PAW data and the cutoff, of 627 eV, are the defaults of the DFT code."]}, "run_times": {"this_property": ["r²SCAN single point (4 atoms, 9×9×9 k-mesh, spin-polarised): 26 s on 4 vCPUs (Intel Xeon).", "NumPy and SciPy, dipolar sum over the spin density: 2 s on 4 vCPUs (Intel Xeon).", "r²SCAN single point with force-theorem magnetic anisotropy, continued from the converged state, 2 runs (4 atoms, 9×9×9 k-mesh, spin-polarised): 4.3 min (18×18×18 k-mesh for the non-self-consistent bands) and 6.5 min (27×27×27 k-mesh for the non-self-consistent bands) on 4 vCPUs (Intel Xeon).", "Together these used 45 vCPU-minutes."]}}